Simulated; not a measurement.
{"formula": "CaMgAg4", "space_group": "F-43m", "property": "optical response and colour of a metal", "method": {"name": "r²SCAN", "program": "dft", "known_error": "In our tests on 21 metals, its reflectance near 633 nm missed the measured one by 4 percentage points in the median, but by 19 to 28 in copper, TiN and AuAl₂, and in an earlier test by 38 in VN."}, "notes": ["The spectrum is that of independent particles, without local fields or spin–orbit coupling. The free electrons' damping isn't calculated, but taken as 0.1 eV. The transitions between bands are smeared by 0.1 eV, and their lifetimes, which would smooth peaks and dips, are left out.", "A reflectance is a flat surface's at normal incidence, and the colour is that of its mirror reflection in daylight. They and ε are means over polarisations. The film is free-standing and has that mean ε, and the sunlight is AM1.5G. The sphere is far smaller than the wavelength, and a value for a range is a mean over photon energy.", "r²SCAN puts the filled d bands of Ag too high, so any transitions from them begin too low, in a true metal by some tenths of an eV.", "The lowest plasmon is taken as the first energy at which ε₁ rises through zero with an ε₂ under 2, or under 5 if that zero is sharp. The strongest peak of energy loss can lie far higher. Over 8 eV ε₁ often grazes zero, so the plasmon can be many eV wide, and another zero could have counted. Its energy hasn't been tested against measurement."], "values": {"unscreened_plasma_energy_of_free_electrons_eV": 5.92, "lowest_plasmon_eV": 9.07, "interband_onset_eV": null, "reflectance_percent": {"450 nm": 54, "550 nm": 78, "633 nm": 81, "650 nm": 82}, "permittivity_at_633_nm": {"ε1": -15, "ε2": 7.2}, "interband_ε2": {"0.5 eV": 75, "0.75 eV": 42, "1 eV": 25, "1.25 eV": 18, "1.5 eV": 14, "2 eV": 6.4, "3 eV": 5.1, "5 eV": 2.3}, "plasmonic_quality_−ε1/ε2_at_633_nm": 2.1, "colour_CIELAB": {"L*": 91, "a*": -4, "b*": 16, "C*": 17}, "sunlight_absorbed_by_an_opaque_piece_percent": 21, "daylight_through_a_10_nm_film_percent": 46, "absorption_of_a_small_sphere_in_water_um2_per_um3": {"400 to 700 nm": 33, "700 to 1350 nm": 2.7}, "mean_interband_ε2_from_800_to_2500_nm": 30}, "structure": {"cell": {"a": 7.901}, "sites": [["Ca", "4a", 0, 0, 0], ["Mg", "4c", 0.25, 0.25, 0.25], ["Ag", "16e", 0.6246, 0.6246, 0.6246]], "relaxed_in": "r²SCAN", "starting_structure": "a calculated one from the Alexandria database"}, "ground_state": {"method": "r²SCAN", "program": "dft", "energy_above_hull_meV_per_atom": 31, "magnetic_order": "none"}, "notes_on_the_results": {"notes": ["The mean ε₁ first rises through zero at 5.42 eV, but with an ε₂ of 2.2 that is too damped to count as a plasmon. With such a loss a zero counts only if its width is under a fifth of its energy, and this one's width is 1.66 eV. The lowest zero that is sharp, or has little loss, is the plasmon at 9.07 eV.", "Up to 8 eV, the mean ε₂ of the transitions between bands has local peaks of 5.5 at 2.9 eV, 3.8 at 4.5 eV and 3.2 at 7.1 eV. It is already over 1 at 0.3 eV, the lowest energy that is looked at, so no onset is given. A clear window, in which it stays under 1 just above the plasmon, is looked for only where the plasmon lies under 5 eV.", "Between 0.5 and 5 eV, a small sphere of it in water absorbs with its most prominent peak at 3.96 eV, where its cross-section for each volume is 154 μm² per μm³ and ε is −2.7 + 2.5i. The sphere's plasmon needs ε₁ near −3.5 and a small ε₂."]}, "run_times": {"this_property": ["r²SCAN single point with independent-particle optics (6 atoms, 8×8×8 k-mesh, 90 bands, k·p interpolation between the k-points): 36 s on 4 vCPUs (Intel Xeon)."]}}